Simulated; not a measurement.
{"formula": "CrRh4Al3", "space_group": "Pmmm", "property": "altermagnetism and spin splitting", "method": {"name": "r²SCAN", "program": "dft", "known_error": "Its classing of a given order agreed with a second analysis for all 137 antiferromagnets in our tests, so it is as sure as the calculated order and structure."}, "notes": ["The remaining notes are on the crystal's structure and ground state.", "r²SCAN puts the magnetic metals Cr, Fe and Co too low in energy beside many of their compounds, so one that has been made can seem unstable, most of all where that element is among its competing phases.", "r²SCAN can give a metal moments that are too large, or that the real one lacks, and can choose the wrong order."], "structure": {"cell": {"a": 2.987, "b": 4.234, "c": 8.468}, "sites": [["Cr", "1a", 0, 0, 0], ["Rh", "1f", 0.5, 0.5, 0], ["Rh", "1h", 0.5, 0.5, 0.5], ["Rh", "2s", 0.5, 0, 0.2555], ["Al", "1c", 0, 0, 0.5], ["Al", "2r", 0, 0.5, 0.2478]], "relaxed_in": "r²SCAN", "starting_structure": "a calculated one from the Alexandria database"}, "values": {"is_altermagnet": false, "largest_spin_moment_within_a_sphere_μB": 3.06}, "ground_state": {"method": "r²SCAN", "program": "dft", "energy_above_hull_meV_per_atom": 4, "magnetic_order": "antiferromagnetic"}, "notes_on_the_results": {"notes": ["In the calculated order, spins are opposed in all of the Cr–Cr pairs at 2.99 Å and in all at 4.23 Å. The real crystal's pattern can be another.", "It isn't an altermagnet, since a translation takes one spin's atoms to the other's, which makes the two spins' bands the same at every k-point. None of the orders that were searched is one."]}}